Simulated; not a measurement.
{"formula": "Ba2AgHfSe5", "space_group": "Cmc2_1", "property": "electric field gradients and quadrupole couplings", "method": {"name": "r²SCAN+rVV10", "program": "dft", "known_error": "In our tests on 74 crystals, 83 quadrupole couplings of various elements lay typically 10% from the measured ones, and within 25% four times in five, though small ones can be far off."}, "notes": ["The gradients are for atoms at rest. Vzz is the tensor's principal value of largest size. A coupling is the size of eQVzz/h, for the isotope's tabulated quadrupole moment Q (Stone, IAEA, INDC(NDS)-0833, 2021). A site's number counts its element's sites in the structure's order.", "Spin–orbit coupling is left out, which can move the gradients at and beside Hf. In our tests it moved some heavy elements' by next to nothing, and Bi's in Bi₂Se₃ by over half."], "caution": "Some of these results are doubtful; see the notes after them.", "values": {"sites": {"Ag": {"Vzz_1e21_V_per_m2": -6.55, "asymmetry": 0.5}, "Ba1": {"Vzz_1e21_V_per_m2": -5.2, "asymmetry": 0.65, "Vzz_axis": "at 43° to its shortest bond (to Se)", "isotope": "137Ba", "quadrupole_coupling_size_MHz": 29.7, "highest_NQR_line_MHz": 15.9}, "Ba2": {"Vzz_1e21_V_per_m2": -7.83, "asymmetry": 0.49, "Vzz_axis": "at 41° to its shortest bond (to Se)", "isotope": "137Ba", "quadrupole_coupling_size_MHz": 44.7, "highest_NQR_line_MHz": 23.2}, "Hf": {"Vzz_1e21_V_per_m2": -12.7, "asymmetry": 0.45, "isotope": "177Hf", "quadrupole_coupling_size_MHz": 1034, "highest_NQR_line_MHz": 217}, "Se1": {"Vzz_1e21_V_per_m2": 15.5, "asymmetry": 0.57}, "Se2": {"Vzz_1e21_V_per_m2": -2.82, "asymmetry": 0.41}, "Se3": {"Vzz_1e21_V_per_m2": 6.99, "asymmetry": 0.62}, "Se4": {"Vzz_1e21_V_per_m2": -9.07, "asymmetry": 0.82}, "Se5": {"Vzz_1e21_V_per_m2": -17.9, "asymmetry": 0.75}}}, "structure": {"cell": {"a": 4.085, "b": 18.728, "c": 13.081}, "sites": [["Ag", "4a", 0, 0.0419, 0], ["Ba", "4a", 0, 0.3717, 0.1243], ["Ba", "4a", 0, 0.3826, 0.7453], ["Hf", "4a", 0, 0.2929, 0.4264], ["Se", "4a", 0, 0.0047, 0.6791], ["Se", "4a", 0, 0.1539, 0.4325], ["Se", "4a", 0, 0.1977, 0.0654], ["Se", "4a", 0, 0.2091, 0.7897], ["Se", "4a", 0, 0.4384, 0.3901]], "relaxed_in": "r²SCAN+rVV10", "starting_structure": "a calculated one from the Alexandria database"}, "ground_state": {"method": "r²SCAN+rVV10", "program": "dft", "energy_above_hull_meV_per_atom": 84, "magnetic_order": "none"}, "notes_on_the_results": {"notes": ["At Ag, Hf, Se1, Se2, Se3, Se4 and Se5, a coarser mesh of k-points may change the gradient by up to a quarter, or by 0.04 × 10²¹ V/m² where it is small.", "Where the asymmetry is near 1, Vzz's sign and axis say little."]}, "run_times": {"this_property": ["r²SCAN+rVV10 single point with electric field gradients, 2 runs (18 atoms): 54 s (180 k-points) and 75 s (432 k-points) on 16 vCPUs (AMD EPYC)."]}}